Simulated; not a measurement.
{"formula": "Sr2DySbO6", "space_group": "P2_1/c", "property": "relaxed structure and formation energy", "method": {"name": "r²SCAN", "program": "our DFT code", "known_error": "On compounds of trivalent lanthanides with 4f in the core in our tests, it missed measured volumes by 1.5% and five formation enthalpies by 0.1 eV per atom on average. Its competing phases and elements may have used any of our builds. Put on one zero, their energies agreed within 0.13 meV per atom in nine of ten, but about one magnetic run in fifty ended in another state."}, "notes": ["A learned potential took the relaxation's first steps, and DFT finished it. No distortion of lower symmetry was looked for, except any that an order of spins or orbitals brings, so the crystal may be unstable against one.", "The values with spin–orbit coupling rest on a further run, with no atom moved. All the others leave it out.", "The hull is built from a list of measured and predicted phases of these elements, in the same method. Most of those were relaxed by a learned potential and then loosely by DFT, which in a few left the potential's cell as it was.", "A label such as O1 counts that element's sites, in the structure's order.", "Dy is calculated as trivalent, with its 4f electrons held in the core, so their moment and levels are left out. Its PAW file is pslibrary's, regenerated with an added f projector that was set by agreement with VASP.", "Holding 4f in the core leaves false steps in formation energy from one lanthanide to the next. In our tests against measurement, and relative to La₂O₃, the sesquioxides in plain r²SCAN are bound too weakly by 0.4 eV for each Pr, 0.25 for Nd and 0.1 for Sm, and too strongly by up to 0.1 for Tb to Er and 0.2 for Tm. Gd's and Lu's, with 4f in the valence, are 0.15 and 0.2 too weak on that scale. The steps are smaller in alloys. The energy above the hull mostly cancels these steps. A frozen 4f shell overstates the lanthanides' contraction. In our r²SCAN tests against measured cells, insulators' volumes were typically 2% too large with Pr or Nd and 1 to 2% too small with Dy to Tm, against 0.5% too large with Y, La or Lu.", "The gap in r²SCAN is usually too narrow, but the 4f levels that are left out, above all Pr's and Tb's, can really lie inside a wide gap, and make the real one narrower still.", "Its values with spin–orbit coupling are our DFT code's without it, plus the changes that VASP finds in r²SCAN, since our DFT code can't add it with our PAW files that hold 4f electrons in the core."], "caution": "Some of these results are doubtful; see the notes after them.", "structure": {"cell": {"a": 5.815, "b": 5.865, "c": 10.07, "beta": 125.04}, "sites": [["Sr", "4e", 0.2583, 0.0329, 0.7505], ["Dy", "2a", 0, 0, 0], ["Sb", "2d", 0.5, 0, 0.5], ["O", "4e", 0.1894, 0.02, 0.2651], ["O", "4e", 0.2683, 0.7007, 0.039], ["O", "4e", 0.3437, 0.2279, 0.0413]], "relaxed_in": "r²SCAN", "before_relaxation": {"source": "a calculated one from the Materials Project", "space_group": "P2_1/c", "cell": {"a": 5.868, "b": 5.924, "c": 10.17, "beta": 125.02}, "sites": [["Sr", "4e", 0.2582, 0.033, 0.7505], ["Dy", "2a", 0, 0, 0], ["Sb", "2d", 0.5, 0, 0.5], ["O", "4e", 0.1877, 0.021, 0.2643], ["O", "4e", 0.2671, 0.7005, 0.0395], ["O", "4e", 0.3443, 0.2263, 0.0417]]}}, "values": {"formation_energy_eV_per_atom": -2.954, "energy_above_hull_meV_per_atom": 0, "band_gap_eV": 4.72, "gap_is_direct": false, "least_direct_gap_eV": 4.78, "density_g_per_cm3": 6.56, "volume_Å3_per_atom": 14.06, "magnetic_order_without_4f_moments": "none", "formation_energy_with_spin_orbit_eV_per_atom": -2.947, "band_gap_with_spin_orbit_eV": 4.72, "least_direct_gap_with_spin_orbit_eV": 4.78, "dimensions_of_bonding": 3, "is_polar": false, "nearest_neighbours_Å": {"Sb–O": 1.99, "Dy–O": 2.23, "Sr–O": 2.54}, "neighbours": {"Sr": "10 O at 2.54 to 3.32 Å [2 more O at 3.47 to 3.50 Å]", "Dy": "6 O (4 at 2.23 and 2 at 2.24 Å) [DyO₆ octahedron]", "Sb": "6 O (4 at 1.99 and 2 at 2.00 Å) [SbO₆ octahedron]", "O1": "1 Sb at 1.99 Å, 1 Dy at 2.23 Å and 4 Sr (2 at 2.54 to 2.67 and 2 at 3.28 to 3.32 Å)", "O2": "1 Sb at 1.99 Å, 1 Dy at 2.23 Å and 3 Sr (1 at 2.56, 1 at 2.80 and 1 at 2.93 Å)", "O3": "1 Sb at 2.00 Å, 1 Dy at 2.24 Å and 3 Sr (1 at 2.55, 1 at 2.80 and 1 at 2.91 Å)"}, "shortest_distances_of_other_pairs_Å": {"Sr–Sb": 3.43, "Sr–Dy": 3.43}, "lowest_mixture_of_other_formulas": [{"formula": "Sr6Sb2O11", "space_group": "P1", "share_of_atoms": 0.633, "formation_energy_eV_per_atom": -2.655, "structure_is_by_analogy": true}, {"formula": "Dy3SbO7", "space_group": "C222_1", "share_of_atoms": 0.367, "formation_energy_eV_per_atom": -3.275, "structure_is_by_analogy": true}], "energy_above_that_mixture_meV_per_atom": -72}, "measured": ["Measured on Sr2DySbO6 (tetragonal): density 6.64 g/cm³."], "notes_on_the_results": {"notes": ["Through its 10 O, Sr shares faces with 2 Sr, 2 Dy and 2 Sb, edges with 4 Sr, 2 Dy and 2 Sb, and corners with 8 Sr. Through its 6 O, Dy shares faces with 4 Sr, edges with 4 Sr, and corners with 6 Sb. Through its 6 O, Sb shares faces with 4 Sr, edges with 4 Sr, and corners with 6 Dy.", "The formation energy is relative to fcc Sr (ferromagnetic in r²SCAN, unlike the real metal; the moments lower that metal by about 8 meV per Sr atom), hcp Dy (taken without spin, though weak 5d moments would lower that metal by about 20 meV per atom in r²SCAN with 4f frozen), rhombohedral Sb and O₂ molecules.", "Learned potentials relaxed some other structures of this formula and put them higher, and DFT didn't calculate them, so one may still be lower. The nearest is in space group Fm-3m, and is estimated to lie about 50 meV per atom higher.", "The relaxed crystal is itself among the listed phases, one from the Materials Project, and the Materials Project or the COD lists a sample in its space group.", "No moments survive from a start with parallel spins.", "The band gap is indirect, from the zone-boundary point k = (0.5, 0.5, −0.5) to Γ. The least direct gap lies at Γ. Here k is in the reciprocal axes of the conventional cell.", "In VASP's r²SCAN, the gap with spin–orbit coupling is 4.72 eV, against 4.72 eV without it."]}, "run_times": {"relaxation_and_ground_state": ["The learned potential PET-OMat, first guess at the structure, which DFT may not use (20 atoms): 12 s on 4 vCPUs (Intel Xeon).", "Our DFT code, r²SCAN single point, 2 runs (20 atoms): 21 s (36 k-points, spin-polarised) and 67 s (150 k-points) on 4 vCPUs.", "Our DFT code, r²SCAN relaxation (20 atoms, 36 k-points, 5 steps): 40 s on 4 vCPUs (Intel Xeon Platinum 8259CL).", "Our DFT code, r²SCAN single point with band energies, 2 runs (20 atoms, 36 k-points): 24 s (bands at 35 k-points) and 32 s (bands at 96 k-points) on 4 vCPUs."]}}